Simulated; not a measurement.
{"formula": "Sc5Cr2C7", "space_group": "Cmmm", "property": "relaxed structure and formation energy", "method": {"name": "r²SCAN", "program": "dft", "known_error": "On magnetic metals in our tests, it missed measured formation enthalpies by 0.08 eV per atom and volumes by 2% on average. Its competing phases and elements may have used any of our builds. Put on one zero, their energies agreed within 0.13 meV per atom in nine of ten, but about one magnetic run in fifty ended in another state."}, "notes": ["A learned potential took the relaxation's first steps, and DFT finished it. No distortion of lower symmetry was looked for, except any that an order of spins or orbitals brings, so the crystal may be unstable against one.", "The hull is built from a list of measured and predicted phases of these elements, in the same method. Most of those were relaxed by a learned potential and then loosely by DFT, which in a few left the potential's cell as it was.", "In our tests the cohesive energies of 22 transition metals missed by 0.4 eV per atom on average, and a compound carries its elements' errors in proportion.", "The states at the Fermi level are averaged over about 0.1 eV.", "A label such as Sc1 counts that element's sites, in the structure's order.", "The formation energy is relative to hcp Sc (ferromagnetic in r²SCAN, unlike the real metal; the moments lower that metal by about 40 meV per Sc atom), antiferromagnetic bcc Cr and graphite.", "Our list of phases has no other structure of this formula, so none was compared.", "r²SCAN puts the magnetic metals Cr, Fe and Co too low in energy beside many of their compounds, so one that has been made can seem unstable, most of all where that element is among its competing phases. In our tests, the formation energies of CoSb, Co₂P, Zr₂Co, HfCo₂, FeGe, FeSi and Cr₃Si lay about 0.1 to 0.2 eV per atom above measured ones, but those of Pt's alloys with Cr or Fe (CrPt₃, FePt, FePt₃ and Fe₃Pt) lay about as far below.", "r²SCAN can give a metal moments that are too large, or that the real one lacks, and can choose the wrong order."], "values": {"formation_energy_eV_per_atom": -0.509, "energy_above_hull_meV_per_atom": 19, "cohesive_energy_eV_per_atom": 6.25, "band_gap_eV": 0.0, "states_at_fermi_level_per_eV_per_atom": 0.21, "unenhanced_sommerfeld_coefficient_mJ_per_K2_per_mol_of_atoms": 0.49, "density_g_per_cm3": 4.17, "volume_Å3_per_atom": 11.74, "magnetic_order": "antiferromagnetic", "kind_of_order_is_decided_in_this_method": true, "net_moment_μB_per_formula_unit": 0.0, "dimensions_of_bonding": 3, "is_polar": false, "nearest_neighbours_Å": {"C–C": 1.34, "Cr–C": 1.96, "Sc–C": 2.19}, "neighbours": {"Sc1": "6 C (4 at 2.31 and 2 at 2.43 Å), 2 Cr at 2.88 Å and 10 Sc (2 at 3.20 and 8 at 3.24 Å) [ScC₆ octahedron]", "Sc2": "5 C (1 at 2.19, 2 at 2.31 and 2 at 2.39 Å), 4 Cr (2 at 2.93 and 2 at 3.12 Å) and 7 Sc at 3.17 to 3.53 Å [2 more C at 2.86 Å]", "Cr": "4 C (2 at 1.96 and 2 at 2.01 Å) and 9 Sc (1 at 2.88, 4 at 2.93 and 4 at 3.12 Å)", "C1": "2 C at 1.34 Å (180° apart)", "C2": "2 Cr at 1.96 Å (180° apart) and 4 Sc at 2.31 Å", "C3": "1 C at 1.34 Å and 5 Sc (4 at 2.39 and 1 at 2.43 Å)", "C4": "2 Cr at 2.01 Å and 4 Sc (2 at 2.19 and 2 at 2.31 Å)"}, "shortest_distances_of_other_pairs_Å": {"Cr–Cr": 3.2}, "lowest_mixture_of_other_formulas": [{"formula": "Sc3CrC4", "space_group": "Immm", "share_of_atoms": 0.857, "formation_energy_eV_per_atom": -0.552, "structure_is_from": "Alexandria"}, {"formula": "Sc2Cr2C3", "space_group": "C2/m", "share_of_atoms": 0.125, "formation_energy_eV_per_atom": -0.442, "structure_is_by_analogy": true}, {"formula": "C", "share_of_atoms": 0.018}], "energy_above_that_mixture_meV_per_atom": 19}, "structure": {"cell": {"a": 7.55, "b": 13.61, "c": 3.2}, "sites": [["Sc", "2a", 0, 0, 0], ["Sc", "8q", 0.2097, 0.3703, 0.5], ["Cr", "4i", 0, 0.2119, 0], ["C", "2b", 0.5, 0, 0], ["C", "4e", 0.25, 0.25, 0], ["C", "4g", 0.3225, 0, 0], ["C", "4j", 0, 0.1226, 0.5]], "relaxed_in": "r²SCAN", "before_relaxation": {"source": "a guess, made by putting other elements into another crystal's structure, and relaxing or resizing it with learned potentials", "space_group": "Cmmm", "cell": {"a": 7.589, "b": 13.57, "c": 3.204}, "sites": [["Sc", "2a", 0, 0, 0], ["Sc", "8q", 0.2105, 0.37, 0.5], ["Cr", "4i", 0, 0.2124, 0], ["C", "2b", 0.5, 0, 0], ["C", "4e", 0.25, 0.25, 0], ["C", "4g", 0.3225, 0, 0], ["C", "4j", 0, 0.1244, 0.5]]}}, "notes_on_the_results": {"notes": ["Through its 6 C, Sc1 shares edges with 10 Sc and 2 Cr, and corners with 4 Cr. Through its 5 C, Sc2 shares edges with 6 Sc and 2 Cr, and corners with 5 Sc (Sc–C–Sc 168 to 180°) and 2 Cr. Through its 4 C, Cr shares edges with 5 Sc, and corners with 6 Sc and 4 Cr (Cr–C–Cr 106 to 180°).", "The relaxed crystal is itself among the listed phases, one built by analogy with a form of Sc₅W₂C₇.", "It has no gap, as the valence and conduction bands overlap, by at least 0.47 eV."]}, "run_times": {"relaxation_and_ground_state": ["The learned potential PET-OMat, first guess at the structure, which DFT may not use (14 atoms): 11 s on 4 vCPUs (AMD EPYC).", "r²SCAN single point, 2 runs (14 atoms): 15 s (63 k-points, spin-polarised) and 19 s (288 k-points, light settings) on 4 vCPUs (AMD EPYC).", "r²SCAN single point, 21 runs (spin-polarised): from 10 s (14 atoms, 288 k-points, light settings) to 68 s (28 atoms, 128 k-points, light settings) on 16 vCPUs (AMD EPYC), summing to 9.9 min.", "r²SCAN relaxation (14 atoms, 240 k-points, spin-polarised, 6 steps): 20 s on 16 vCPUs (AMD EPYC).", "r²SCAN single point, 7 runs (spin-polarised): from 10 s (14 atoms, 324 k-points, light settings) to 61 s (56 atoms, 81 k-points, light settings) on 16 vCPUs (AMD EPYC), summing to 3.7 min.", "r²SCAN single point (14 atoms, 63 k-points, spin-polarised): 13 s on 4 vCPUs (AMD EPYC).", "r²SCAN single point (28 atoms, 128 k-points, spin-polarised, light settings): 45 s on 16 vCPUs (AMD EPYC).", "r²SCAN relaxation, 6 runs (spin-polarised): from 20 s (14 atoms, 240 k-points, 5 steps) to 38 s (28 atoms, 120 k-points, 8 steps) on 16 vCPUs (AMD EPYC), summing to 3.2 min.", "r²SCAN single point with band energies, 2 runs (28 atoms, 256 k-points, spin-polarised): 37 s (bands at 20 k-points) and 64 s (bands at 115 k-points) on 16 vCPUs (AMD EPYC).", "Together these used 5.3 vCPU-hours."]}}